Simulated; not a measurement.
{"formula": "Na4CuTeO6", "space_group": "C2/c", "property": "relaxed structure and formation energy", "method": {"name": "r²SCAN", "program": "dft", "known_error": "On oxides and halides in our tests, it missed measured formation enthalpies by 0.07 eV per atom and volumes by 1% on average. Its competing phases and elements may have used any of our builds. Put on one zero, their energies agreed within 0.13 meV per atom in nine of ten, but about one magnetic run in fifty ended in another state."}, "notes": ["A learned potential took the relaxation's first steps, and DFT finished it. No distortion of lower symmetry was looked for, except any that an order of spins or orbitals brings, so the crystal may be unstable against one.", "The values with spin–orbit coupling rest on a further run, with no atom moved and the spins started along c. All the others leave it out.", "The hull is built from a list of measured and predicted phases of these elements, in the same method. Most of those were relaxed by a learned potential and then loosely by DFT, which in a few left the potential's cell as it was.", "In our tests the cohesive energies of 22 transition metals missed by 0.4 eV per atom on average, and a compound carries its elements' errors in proportion.", "A label such as Na1 counts that element's sites, in the structure's order.", "The formation energy is relative to bcc Na, fcc Cu, trigonal Te and O₂ molecules.", "Our list of phases has no other structure of this formula, so none was compared.", "r²SCAN can choose the wrong magnetic order, or give one to a crystal that really has none."], "caution": "Some of these results are doubtful; see the notes after them.", "structure": {"cell": {"a": 5.649, "b": 9.914, "c": 10.456, "beta": 104.81}, "sites": [["Na", "4e", 0, 0.2233, 0.25], ["Na", "4e", 0, 0.5633, 0.25], ["Na", "8f", 0.2432, 0.413, 0.5009], ["Cu", "4c", 0.25, 0.25, 0], ["Te", "4e", 0, 0.8944, 0.25], ["O", "8f", 0.0736, 0.2467, 0.6296], ["O", "8f", 0.1077, 0.029, 0.1501], ["O", "8f", 0.1713, 0.3794, 0.1261]], "relaxed_in": "r²SCAN", "before_relaxation": {"source": "a calculated one from the Open Quantum Materials Database", "space_group": "C2/c", "cell": {"a": 5.641, "b": 9.888, "c": 10.456, "beta": 104.51}, "sites": [["Na", "4e", 0, 0.2236, 0.25], ["Na", "4e", 0, 0.563, 0.25], ["Na", "8f", 0.2426, 0.4129, 0.5014], ["Cu", "4c", 0.25, 0.25, 0], ["Te", "4e", 0, 0.8948, 0.25], ["O", "8f", 0.0759, 0.2476, 0.6291], ["O", "8f", 0.1086, 0.0311, 0.1488], ["O", "8f", 0.1687, 0.38, 0.1264]]}}, "values": {"formation_energy_eV_per_atom": -1.562, "energy_above_hull_meV_per_atom": 0, "cohesive_energy_eV_per_atom": 3.86, "band_gap_eV": 1.58, "gap_is_direct": false, "least_direct_gap_eV": 2.2, "density_g_per_cm3": 4.45, "volume_Å3_per_atom": 11.79, "magnetic_order": "ferromagnetic", "kind_of_order_is_decided_in_this_method": false, "net_moment_μB_per_formula_unit": 1.0, "formation_energy_with_spin_orbit_eV_per_atom": -1.557, "band_gap_with_spin_orbit_eV": 1.58, "dimensions_of_bonding": 3, "is_polar": false, "nearest_neighbours_Å": {"Te–O": 1.89, "Cu–O": 1.97, "Na–O": 2.22}, "neighbours": {"Na1 and Na2": "6 O at 2.22 to 2.56 Å [NaO₆ octahedron, uneven bonds, angles 70 to 102°]", "Na3": "6 O at 2.28 to 2.53 Å [NaO₆ octahedron, uneven bonds, angles 70 to 102°]", "Cu": "4 O (2 at 1.97 and 2 at 1.98 Å) [CuO₄ square, angles 82 to 98°]", "Te": "6 O (2 at 1.89, 2 at 1.98 and 2 at 2.00 Å) [TeO₆ octahedron, angles 81 to 94°]", "O1 and O3": "1 Cu at 1.97 to 1.98 Å, 1 Te at 1.98 to 2.00 Å (Cu–O–Te 98 to 99°) and 4 Na at 2.36 to 2.56 Å", "O2": "1 Te at 1.89 Å and 4 Na at 2.22 to 2.34 Å"}, "shortest_distances_of_other_pairs_Å": {"Na–Na": 2.96, "Na–Cu": 3.22}, "lowest_mixture_of_other_formulas": [{"formula": "Na4TeO5", "space_group": "P-1", "share_of_atoms": 0.833, "formation_energy_eV_per_atom": -1.699, "structure_is_from": "the Materials Project"}, {"formula": "CuO", "space_group": "C2/c", "share_of_atoms": 0.167, "formation_energy_eV_per_atom": -0.771, "structure_is_from": "the Materials Project"}], "energy_above_that_mixture_meV_per_atom": -19}, "notes_on_the_results": {"notes": ["Another state ties with parallel spins, which are shown by convention.", "The lowest orders that were compared lie within 1 meV per magnetic atom of each other, so in this method the crystal would order only below about 10 K, if at all, unless other pairs of spins couple more strongly.", "Through their 6 O, Na1 and Na2 each share edges with 7 Na and 3 Te, and corners with 4 Na (Na–O–Na 153 to 163°) and 4 Cu. Through its 6 O, Na3 shares edges with 7 Na, 1 Cu and 2 Te, and corners with 4 Na (Na–O–Na 153 to 163°), 2 Cu and 2 Te. Through its 4 O, Cu shares edges with 2 Na and 2 Te, and corners with 12 Na. Through its 6 O, Te shares edges with 10 Na and 2 Cu, and corners with 4 Na.", "The relaxed crystal is itself among the listed phases, one from OQMD.", "The magnetic order is undecided, since the lowest states are too close to rank with confidence.", "The gap depends on the order: in r²SCAN and on the same k-points, another state, with opposed spins and no net moment, has a gap that is 0.13 eV wider.", "The band gap runs from the top of the valence bands at the zone-boundary point k = (0.5, 0.5, −0.5) in the majority spin to the bottom of the conduction bands at a point near k = (0.44, 0, −0.51) in the other. The least direct gap within one spin lies at a point near k = (0.59, 0.05, −0.6). Here k is in the reciprocal axes of the conventional cell.", "Without a U, the gap in r²SCAN of a compound with moments on an open d shell can be several times too narrow."]}, "run_times": {"relaxation_and_ground_state": ["The learned potential PET-MAD, first guess at the structure, which DFT may not use (24 atoms): 15 s on 4 vCPUs (AMD EPYC).", "r²SCAN single point, 4 runs: from 9 s (24 atoms, 40 k-points, light settings) to 2.5 min (48 atoms, 72 k-points, spin-polarised) on 4 vCPUs, summing to 3.2 min.", "r²SCAN single point, 13 runs (spin-polarised): from 5 s (24 atoms, 50 k-points, light settings) to 21 s (48 atoms, 25 k-points, light settings) on 16 vCPUs, summing to 2.5 min.", "r²SCAN single point (24 atoms, 144 k-points, spin-polarised): 3 s on one H100 GPU.", "r²SCAN relaxation (24 atoms, 40 k-points, spin-polarised, 6 steps): 14 s on 16 vCPUs (AMD EPYC).", "r²SCAN single point with band energies (24 atoms, 144 k-points, bands at 109 k-points, spin-polarised): 4 s on one H100 GPU.", "r²SCAN single point with band energies, 2 runs (24 atoms, 144 k-points, spin-polarised): 26 s (bands at 17 k-points) and 31 s (bands at 53 k-points) on 16 vCPUs (Intel Xeon).", "r²SCAN single point with band energies (24 atoms, 24 k-points, bands at 20 k-points, spin-polarised): 54 s on 4 vCPUs (Intel Xeon Platinum 8259CL).", "r²SCAN+SOC single point with band energies (24 atoms, 24 k-points, bands at 20 k-points): 86 s on 16 vCPUs (AMD EPYC).", "Together these used 99 vCPU-minutes and 7 s of an H100."]}}